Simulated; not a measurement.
{"formula": "BaZnOS", "space_group": "Cmcm", "property": "the gap in a hybrid whose exact exchange follows the crystal's screening at every distance", "method": {"name": "a range-separated dielectric-dependent hybrid, starting from the crystal as relaxed in r²SCAN", "program": "dft", "run_in": "DD-RSH-CAM with spin–orbit coupling", "in_general": "DD-RSH-CAM (Chen et al., 2018, Phys. Rev. Materials 2, 073803) has full exact exchange at short range, and at long range a share 1/ε∞, by r²SCAN. Elements beyond Ni bring spin–orbit coupling, except beside some lanthanides. Zero-point motion is omitted. On 37 semiconductors without O or Cu, at measured cells, its mean error was 0.16 eV, and plain HSE06's 0.22. Many oxides' gaps are 0.5 to 1 eV too wide. The DFT code gives the permittivity, the screening and the levels. Our own scripts fit the range, and find the band edges, taking levels between the k-mesh's points from a like hybrid of shorter range."}, "notes": ["The DFT code calculated the crystal as relaxed in r²SCAN, with no atom moved, and made its orbitals self-consistent in the dielectric-dependent hybrid DD-RSH-CAM. Here its share of exact exchange falls from 100% at short range to 21.0% at long range, and the rest is PBE's. The share is half way down when two electrons are 0.36 Å apart."], "values": {"band_gap_by_DD-RSH-CAM_in_eV": 4.17, "excess_of_the_least_direct_gap_over_the_band_gap_by_DD-RSH-CAM_in_eV": 0.36, "electronic_permittivity_by_r²SCAN": 4.75, "inverse_range_of_the_screening_in_Å⁻¹": 1.32}, "structure": {"cell": {"a": 3.954, "b": 12.904, "c": 6.124}, "sites": [["Ba", "4c", 0, 0.3926, 0.25], ["Zn", "4c", 0, 0.0971, 0.25], ["O", "4a", 0, 0, 0], ["S", "4c", 0, 0.6918, 0.25]], "relaxed_in": "r²SCAN", "starting_structure": "a measured one from the Crystallography Open Database"}, "notes_on_the_results": {"notes": ["The share at long range is the inverse of the electronic permittivity, which by perturbation theory in r²SCAN is 4.75, the mean of the principal values 4.44, 4.66 and 5.15.", "The inverse range, μ = 1.32 Å⁻¹, is fitted to the screening, as calculated at 638 wavevectors in the random-phase approximation on r²SCAN's bands.", "Band gap in DD-RSH-CAM, with spin–orbit coupling: 4.17 eV, indirect, from Γ to the zone-boundary point k = (0, 1, 0). The least direct gap is 4.54 eV, at Γ. Without the coupling the band gap is 4.18 eV. Here k is in the reciprocal axes of the conventional cell."]}, "run_times": {"this_calculation": ["r²SCAN DFPT permittivity and Born charges with their ground state (8 atoms, 120 k-points, further k-points of its own for the field's response): 15 s on 16 vCPUs (AMD EPYC).", "RPA@r²SCAN dielectric matrix at one q-point with its ground state (8 atoms, 6 k-points, 652 empty bands, 150 eV screening cutoff): 17 s on 16 vCPUs (Intel Xeon).", "DD-RSH-CAM single point (8 atoms, 72 k-points): 38 s on 16 vCPUs (Intel Xeon).", "r²SCAN+SOC single point with band energies (8 atoms, 48 k-points, with a search for the band edges over many further k-points): 7 s on 16 vCPUs (AMD EPYC).", "DD-RSH-CAM+SOC single point (8 atoms, 72 k-points): 3.4 min on 16 vCPUs (AMD EPYC).", "Together these used 74 vCPU-minutes."]}}